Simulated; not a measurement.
{"formula": "Rb2TlVSe4", "space_group": "I-42m", "property": "effective masses", "method": {"name": "r²SCAN+rVV10 without spin–orbit coupling or phonons, as the bare bands' conductivity masses, averaged over each edge's carriers at 300 K", "program": "The DFT code and BoltzTraP2 26.3.1", "known_error": "In our tests against HSE06 with spin–orbit coupling, r²SCAN's mean masses were 8% off for the electrons of 12 semiconductors and 13% off for the holes of nine, which were mostly too light."}, "notes": ["A carrier's mass is the harmonic mean over directions.", "The distance to the next band is the least at one k-point, among the states within 0.1 eV of the edge.", "Spin–orbit coupling on its heavy atoms can change the masses markedly.", "Coordinates of k are in the reciprocal axes of the conventional cell.", "The remaining notes are on the crystal's structure and ground state.", "The gap in r²SCAN+rVV10 is typically 20 to 30% too narrow, by our tests."], "structure": {"cell": {"a": 8.121, "c": 7.676}, "sites": [["Rb", "4c", 0, 0.5, 0], ["Tl", "2a", 0, 0, 0], ["V", "2b", 0, 0, 0.5], ["Se", "8i", 0.1582, 0.1582, 0.3187]], "relaxed_in": "r²SCAN+rVV10", "starting_structure": "a calculated one from the Open Quantum Materials Database"}, "values": {"electron_mass_mₑ": 1.5, "electron_masses_by_direction_mₑ": {"in the ab plane": 1.7, "along c": 1.2}, "electron_density_of_states_mass_mₑ": 1.4, "effective_density_of_conduction_states_at_300_K_per_cm3": 4.3e+19, "conduction_bottom_at": "zone-boundary point k = (1, 0, 0)", "distance_to_the_next_conduction_band_eV": 0.56, "hole_mass_mₑ": 1.3, "hole_masses_by_direction_mₑ": {"in the ab plane": 3.6, "along c": 0.58}, "hole_density_of_states_mass_mₑ": 5.2, "effective_density_of_valence_states_at_300_K_per_cm3": 2.9e+20, "valence_top_at": "zone-boundary point k = (0.5, 0, 0.5)", "distance_to_the_next_valence_band_eV": 0.03}, "ground_state": {"method": "r²SCAN+rVV10", "program": "dft", "energy_above_hull_meV_per_atom": 26, "magnetic_order": "none"}, "run_times": {"this_property": ["r²SCAN+rVV10 single point with band energies, 2 runs (8 atoms, 32 k-points): 21 s (bands at 46 k-points) and 25 s (bands at 30 k-points) on 4 vCPUs (Intel Xeon).", "r²SCAN+rVV10 single point with band energies, 4 runs (8 atoms, 32 k-points): from 19 s (bands at 147 k-points) to 41 s (bands at 320 k-points) on 16 vCPUs (Intel Xeon), summing to 1.9 min.", "BoltzTraP2, band interpolation and Boltzmann transport (8 atoms, 6 bands, 448 irreducible k-points): 9 s on 4 vCPUs (AMD EPYC).", "Together these used 35 vCPU-minutes."]}}